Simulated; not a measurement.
{"formula": "C8H14NO7V", "space_group": "P-1", "property": "refractive index and optical absorption", "method": {"name": "r²SCAN+rVV10 by independent particles, moved to HSE06's gap, without excitons, local fields, phonons or spin–orbit coupling", "program": "dft", "known_error": "In our tests on three crystals of molecules or rare-gas atoms the refractive index was 6 to 9% too high, partly because their relaxed cells are denser than the measured ones."}, "notes": ["The onsets rest on HSE06's gap, which is too narrow in such crystals, and leave out excitons, which lower a real edge and so take back much of that error, or reverse it. In our two tests, that gap lay 0.3 and 0.4 eV above the measured edge of absorption.", "Coordinates of k are in the reciprocal axes of the conventional cell.", "The remaining notes are on the crystal's structure and ground state.", "In a crystal of molecules, the gap in r²SCAN+rVV10 was typically 35 to 45% narrower than by G₀W₀ in our tests."], "values": {"refractive_index_at_long_wavelengths": 1.72, "electronic_permittivity": 2.94, "refractive_index_at_589_nm": 1.76, "refractive_index_at_589_nm_by_polarisation": {"at 4° from c": 1.66, "at 53° from a": 1.69, "at 35° from b": 1.93}, "birefringence_at_long_wavelengths": 0.209, "birefringence_at_589_nm": 0.271, "abbe_number": 17, "onset_of_direct_absorption_at_1_per_μm_eV": 3.46, "onset_above_band_gap_eV": 0.01, "onset_of_direct_absorption_at_10_per_μm_eV": 3.46, "direct_absorption_at_589_nm_per_μm": 0, "efficiency_of_an_ideal_solar_cell_0.5_μm_thick_by_direct_absorption_percent": 1.0}, "structure": {"cell": {"a": 7.443, "b": 9.104, "c": 9.796, "alpha": 65.41, "beta": 86.38, "gamma": 67.34}, "sites": [["N", "2i", 0.1354, 0.2448, 0.338], ["H", "2i", -0.0106, 0.7768, 0.4584], ["H", "2i", 0.0471, 0.6631, 0.8608], ["H", "2i", 0.0434, 0.4882, 0.1489], ["H", "2i", 0.072, 0.5601, 0.6055], ["H", "2i", 0.0689, 0.0411, 0.3354], ["H", "2i", 0.1566, 0.7142, 0.616], ["H", "2i", 0.1542, 0.8214, 0.0625], ["H", "2i", 0.2044, 0.3054, 0.1146], ["H", "2i", 0.2584, 0.4059, 0.3661], ["H", "2i", 0.2315, -0.0207, 0.4954], ["H", "2i", 0.3481, 0.1844, 0.506], ["H", "2i", 0.3182, 0.0144, 0.3149], ["H", "2i", 0.4243, 0.233, 0.321], ["H", "2i", 0.4654, 0.5572, 0.1387], ["V", "2i", 0.282, 0.175, 0.8441], ["C", "2i", 0.0337, 0.6976, 0.5791], ["C", "2i", 0.0797, 0.3519, 0.1718], ["C", "2i", 0.1928, 0.0555, 0.3736], ["C", "2i", 0.3046, 0.2688, 0.3862], ["C", "2i", 0.2901, 0.8385, 0.0255], ["C", "2i", 0.3105, 0.8501, 0.8653], ["C", "2i", 0.4448, 0.6851, 0.29], ["C", "2i", 0.4644, 0.6795, 0.1345], ["O", "2i", 0.056, 0.2912, 0.7837], ["O", "2i", 0.2927, 0.9923, 0.0238], ["O", "2i", 0.3081, 0.7365, 0.8309], ["O", "2i", 0.3285, 0.644, 0.3731], ["O", "2i", 0.3325, 0.9926, 0.7719], ["O", "2i", 0.3606, 0.3019, 0.9098], ["O", "2i", 0.4375, 0.2487, 0.6864]], "relaxed_in": "r²SCAN+rVV10", "starting_structure": "a measured one from the Crystallography Open Database"}, "ground_state": {"method": "r²SCAN+rVV10", "program": "dft", "energy_above_hull_meV_per_atom": 175, "magnetic_order": "none"}, "notes_on_the_results": {"notes": ["Every transition is moved up by 1.15 eV, which makes the least direct gap 3.46 eV, as in HSE06. That is also its band gap.", "The transition across r²SCAN+rVV10's least direct gap, at the zone-boundary point k = (0.5, 0, 0), is weak: its Kane energy 2|p|²/m is 0.33 eV, as a mean over polarisations. That is summed over the 2 transitions within about 0.03 eV of the lowest. The first transition at that point whose mean Kane energy is 1 eV or more lies 3.03 eV higher. But absorption is strong just above that gap, so the transition across the least direct gap doesn't describe the edge.", "Some polarisation reaches 1 per μm at 3.46 eV, and each has done so by 4.67 eV. But they don't all reach it at once until 4.97 eV.", "Up to 10 eV, the mean ε₂, smoothed by 0.1 eV, has 8 peaks, of which the lowest in energy and the most prominent are 0.96 at 5.2 eV, 1.7 at 5.9 eV, 2.3 at 6.5 eV and 2.5 at 7.8 eV.", "The remaining notes are on the crystal's structure and ground state.", "Its volume ends 5% smaller than in the measured structure from which it began. The calculation leaves out thermal and zero-point expansion."]}, "run_times": {"this_property": ["HSE06 single point with band energies (62 atoms, 3×3×3 k-mesh, bands at 7 k-points): 82 s on 32 vCPUs (Intel Xeon).", "r²SCAN+rVV10 single point with independent-particle optics (62 atoms, 36 k-points, 257 bands, k·p interpolation between the k-points): 72 s on 16 vCPUs (Intel Xeon).", "r²SCAN+rVV10 single point with independent-particle optics (62 atoms, 36 k-points, 1 k-point for the optics, 89 empty bands): 70 s on 16 vCPUs (Intel Xeon).", "Together these used 82 vCPU-minutes."]}}